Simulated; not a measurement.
{"molecule": "TiHCl", "what": "How chlorohydridotitanium ionises, takes up an electron and breaks into ions, in the gas", "formula": "HClTi", "about": "Each species is calculated as one molecule in vacuum, in its lowest form found. Molecules are chosen to fill series, and some have never been made.", "series": ["The ions of MHCl, in the gas", "The ions of TiClX, in the gas", "The ions of TiHX, in the gas", "The ions of TiHₙCl, in the gas", "The ions of TiH₂₋ₙClₙ, in the gas", "The ions of TiHClₙ, in the gas", "Ions by the loss of H from MHCl, in the gas", "Ions by the loss of X from TiClX, in the gas", "Ions by the loss of H from TiHX, in the gas", "Ions by the loss of H from TiHₙCl, in the gas", "Ions by the loss of H from TiHClₙ, in the gas", "Ions by the loss of Cl from MHCl, in the gas", "Ions by the loss of Cl from TiClX, in the gas", "Ions by the loss of X from TiHX, in the gas", "Ions by the loss of Cl from TiHₙCl, in the gas", "Ions by the loss of Cl from TiHClₙ, in the gas"], "method": {"program": "PySCF 2.15.1, with density fitting. Our own code converges most of its orbitals, by direct minimisation, moves the atoms, and does some of its sums in a faster order.", "structures": "Relaxed in ωB97X-D3(BJ) and def2-TZVP (def2-SVP on C and H past 12 atoms), with core potentials beyond Kr, and with diffuse s and p functions for an anion. Differences of its forces gave the harmonic vibrations. Hirshfeld's charges and spins rest on spherical, spin-restricted Hartree–Fock atoms in their ground configurations, with fractional fillings.", "search": "A neutral's shapes, conformers and spins were searched with the learned potential OrbMol-v2, and then with DFT. Each ion was relaxed in its likely spins, first in def2-SVP, from the neutral's structure, from forms that the potential proposed and, with up to 8 atoms, from stretched and bent ones. It's the lowest form that any start reached, even if its bonds changed. Other isomers weren't searched for, and may lie lower.", "energies": "Differences of single points on those structures, with all electrons and scalar relativity (X2C), in x2c-TZVPPall with diffuse s, p and d functions (on H, x2c-TZVPall with a diffuse s). Each electronic state is the lowest found in ωB97X-D3(BJ), and the other methods start from it. Open shells are unrestricted, and so is a singlet where that was found to lower it. The main method is ωB97M-V, whose VV10 term is added after convergence, and B2GP-PLYP is a double hybrid. Each species has the spin that is lowest in ωB97M-V, unless all three other functionals put another lower. PBE0, and r²SCAN more so, tend to spread a hole or an extra electron too widely, which makes such ions too stable. An anion counts only if it holds its electron, in ωB97M-V and at its own structure, since the energy of one that doesn't depends on the basis.", "CCSD(T)": "On BHandHLYP's determinant of the same state, in x2c-QZVPPall with diffuse s to f functions (on H, x2c-TZVPPall with diffuse s and p). The empty orbitals are cut to the natural ones with fillings over about 10⁻⁴, and MP2 adds the rest. The valence is correlated, with the outer core of groups 1 to 12 and the filled d shell of groups 13 and 14. It isn't extrapolated to a complete basis.", "shared_terms": "Every method's value includes the same spin–orbit shift, from two-component X2C with Boettger's screening, in a split-valence basis, with 30% exact and 70% non-collinear Slater exchange, whose spin part is scaled where a transition metal's spin would otherwise change. In tests that scaling itself lowered a state by up to 0.14 eV (2% of an ionisation energy), and which states had it isn't recorded. The shift can also miss much of a degenerate level's lowering, which matters most in small radicals of heavy metals. Adiabatic values and thresholds are for 0 K, with the same unscaled zero-point energies. Vertical ones have none. An affinity is positive where the anion lies below the neutral.", "neutrals_whose_search_was_refined_in_PBE0-D3(BJ)_in_dft": ["TiCl", "TiH"]}, "checks_against_measurements": ["On 24 measured vertical ionisation energies of transition metals' compounds (d⁰ and d¹⁰ halides and oxides, metallocenes and two carbonyls), ωB97M-V is off by a mean of 0.22 eV (2.3%), which passes the limit of 5% that was set beforehand, as do its trends. It had no case like this one, so this counts as unchecked.", "On 23 measured adiabatic ionisation energies of transition metals' compounds (small oxides, carbonyls, Cp compounds and three monofluorides), ωB97M-V is off by a mean of 0.22 eV (2.9%), which passes the limit of 5% that was set beforehand, as do its trends. It had no case like this one, so this counts as unchecked.", "On 36 measured adiabatic electron affinities of transition metals' compounds (mostly oxides and carbonyls, with only two halides), ωB97M-V is off by a mean of 0.20 eV (9.8%), which passes the limit of 12% that was set beforehand, as do its trends. It had no case like this one, so this counts as unchecked.", "On 14 measured vertical detachment energies (two thirds of them of metal halides' closed-shell anions), ωB97M-V is off by a mean of 0.13 eV (2.7%), but that is too few to judge. It gave no value for 1 more. Its mean signed error is -2.0%, and its largest is 0.22 eV. Its differences between related molecules are 17% off, and 5 of the 5 that are clearly not zero have the right sign. The other methods' mean errors are PBE0-D3(BJ) 11.1% on 14, r²SCAN-D4 15.0% on 14, B2GP-PLYP-D3(BJ) 5.4% on 14, CCSD(T) 1.2% on 14.", "On 16 measured thresholds of dissociative ionisation (of halomethanes, three hydrides and three carbonyls), ωB97M-V is off by a mean of 0.25 eV (2.1%), which passes the limit of 3% that was set beforehand, as do its trends. It had no case like this one, so this counts as unchecked.", "Vertical affinities and the other thresholds have no check of their own."], "check_of_the_search": "120 of these molecules, of up to 25 atoms, were drawn at random and calculated again from other starts, with twice the search. Of 63 main-group ones, 59 kept their ionisation energies and adiabatic affinity within 0.05 eV (about 0.5% of an ionisation energy), and in 1 a value changed by over 0.2 eV or only one search found the ion. Of 57 with a transition metal, 54 kept their ionisation energies and adiabatic affinity within 0.05 eV (about 0.5% of an ionisation energy), and in none a value changed by over 0.2 eV or only one search found the ion.", "check_in_a_second_code": "Psi4 1.11 repeated ωB97M-V's single points for 56 small molecules drawn at random, from its own first guess and with no search for the electronic state. Of 99 adiabatic ionisation energies and affinities, 88 agree within 0.02 eV (about 0.2% of an ionisation energy, or 1% of an affinity), and 9 differ by over 0.1 eV. In 8 of those Psi4's total energies are the higher, as they would be if it stopped in a higher state. The median difference is 0.3 meV. ", "doubts": ["Some of these results are doubtful; see the notes after them."], "ionisation": {"vertical_ionisation_energy": {"eV": {"ωB97M-V": 8.1, "PBE0-D3(BJ)": 8.08, "r²SCAN-D4": 8.02, "B2GP-PLYP-D3(BJ)": 8.11, "CCSD(T)": 8.09}, "agreement": "They agree on its sign, and span 0.09 eV (1% of ωB97M-V's).", "of_which_eV": {"spin–orbit": 0.0}}, "adiabatic_ionisation_energy": {"eV": {"ωB97M-V": 7.81, "PBE0-D3(BJ)": 7.79, "r²SCAN-D4": 7.73, "B2GP-PLYP-D3(BJ)": 7.82, "CCSD(T)": 7.78}, "agreement": "They agree on its sign, and span 0.09 eV (1% of ωB97M-V's).", "of_which_eV": {"zero-point": 0.03, "spin–orbit": 0.0}}, "the_ion's_relaxation_from_the_neutral's_structure_in_ωB97M-V_eV": -0.31, "the_orbital_that_is_emptied_in_ωB97M-V": {"percent_on": {"Ti 3d": 58, "Ti 4s": 33, "beyond the free atoms' filled and partly filled shells": 4}, "rms_radius_Å": 1.4, "without_that_electron_it_is_a": "doublet"}}, "attachment": {"vertical_electron_affinity": {"eV": {"ωB97M-V": 0.83, "PBE0-D3(BJ)": 0.77, "r²SCAN-D4": 0.8, "B2GP-PLYP-D3(BJ)": 0.66, "CCSD(T)": 0.88}, "agreement": "They agree on its sign, and span 0.22 eV (27% of ωB97M-V's).", "of_which_eV": {"spin–orbit": 0.0}}, "adiabatic_electron_affinity": {"eV": {"PBE0-D3(BJ)": 1.01, "r²SCAN-D4": 1.09, "B2GP-PLYP-D3(BJ)": 0.83}, "of_which_eV": {"zero-point": 0.04, "spin–orbit": 0.0}}, "anion's_vertical_detachment_energy": {"eV": {"ωB97M-V": 1.05, "PBE0-D3(BJ)": 1.19, "r²SCAN-D4": 1.3, "B2GP-PLYP-D3(BJ)": 0.97, "CCSD(T)": 1.01}, "agreement": "They agree on its sign, and span 0.33 eV (31% of ωB97M-V's).", "of_which_eV": {"spin–orbit": 0.0}}, "the_extra_electron's_orbital_in_the_relaxed_anion_in_ωB97M-V": {"percent_on": {"Ti 3d": 87, "beyond the free atoms' filled and partly filled shells": 7}, "rms_radius_Å": 1.3, "without_that_electron_it_is_a": "triplet"}}, "breaking": {"a_threshold_is": "The least energy that an electron has to bring, for two parts at rest in their lowest forms. An ion can appear later than that, since no barrier or rate of breaking is calculated, and attachment happens only at the molecule's resonances, which aren't calculated either. A negative threshold means that the step gives out energy. To break a bond into neutrals or an ion pair, an electron usually has to excite the molecule first, which can take several eV more than the energy given. Only the breaks that are listed were calculated, and another, such as one within a ligand or the loss of H2 or HX, may need less.", "breaks": [{"parts": [{"species": "TiCl", "name": "titanium monochloride", "spins": {"TiCl": "quartet", "TiCl⁺": "triplet", "TiCl⁻": "triplet"}, "in_ωB97M-V_eV": {"adiabatic ionisation energy": 6.91, "adiabatic electron affinity": 1.16}}, {"species": "H", "name": "hydrogen atom", "spins": {"H": "doublet", "H⁺": "singlet", "H⁻": "singlet"}, "in_ωB97M-V_eV": {"adiabatic ionisation energy": 13.45, "adiabatic electron affinity": 0.76}}], "thresholds": [{"bond dissociation energy at 0 K": "TiHCl → TiCl + H", "eV": {"ωB97M-V": 2.85, "PBE0-D3(BJ)": 2.64, "r²SCAN-D4": 2.68, "B2GP-PLYP-D3(BJ)": 2.75, "CCSD(T)": 2.88}, "agreement": "They agree on its sign, and span 0.24 eV (8% of ωB97M-V's).", "of_which_eV": {"zero-point": -0.12, "spin–orbit": 0.0}}, {"dissociative ionisation": "e⁻ + TiHCl → TiCl⁺ + H + 2 e⁻", "eV": {"ωB97M-V": 9.76, "PBE0-D3(BJ)": 9.7, "r²SCAN-D4": 9.86, "B2GP-PLYP-D3(BJ)": 9.71, "CCSD(T)": 9.89}, "agreement": "They agree on its sign, and span 0.19 eV (2% of ωB97M-V's).", "of_which_eV": {"zero-point": -0.11, "spin–orbit": 0.0}, "dissociation_energy_of_TiHCl⁺_into_these_in_ωB97M-V_eV": 1.95}, {"dissociative ionisation": "e⁻ + TiHCl → TiCl + H⁺ + 2 e⁻", "eV": {"ωB97M-V": 16.3, "PBE0-D3(BJ)": 16.28, "r²SCAN-D4": 16.29, "B2GP-PLYP-D3(BJ)": 16.32, "CCSD(T)": 16.49}, "agreement": "They agree on its sign, and span 0.21 eV (1% of ωB97M-V's).", "of_which_eV": {"zero-point": -0.12, "spin–orbit": 0.0}, "dissociation_energy_of_TiHCl⁺_into_these_in_ωB97M-V_eV": 8.48}, {"dissociative attachment": "e⁻ + TiHCl → TiCl⁻ + H", "eV": {"ωB97M-V": 1.68, "PBE0-D3(BJ)": 1.67, "r²SCAN-D4": 1.8, "B2GP-PLYP-D3(BJ)": 1.61, "CCSD(T)": 1.6}, "agreement": "They agree on its sign, and span 0.20 eV (12% of ωB97M-V's).", "of_which_eV": {"zero-point": -0.13, "spin–orbit": 0.0}, "dissociation_energy_of_TiHCl⁻_into_these_in_ωB97M-V_eV": 2.59}, {"dissociative attachment": "e⁻ + TiHCl → TiCl + H⁻", "eV": {"ωB97M-V": 2.08, "PBE0-D3(BJ)": 2.06, "r²SCAN-D4": 2.0, "B2GP-PLYP-D3(BJ)": 2.24, "CCSD(T)": 2.16}, "agreement": "They agree on its sign, and span 0.24 eV (12% of ωB97M-V's).", "of_which_eV": {"zero-point": -0.12, "spin–orbit": 0.0}, "dissociation_energy_of_TiHCl⁻_into_these_in_ωB97M-V_eV": 2.99}, {"ion pair": "e⁻ + TiHCl → TiCl⁺ + H⁻ + e⁻", "eV": {"ωB97M-V": 9.0, "PBE0-D3(BJ)": 9.12, "r²SCAN-D4": 9.18, "B2GP-PLYP-D3(BJ)": 9.2, "CCSD(T)": 9.17}, "agreement": "They agree on its sign, and span 0.20 eV (2% of ωB97M-V's).", "of_which_eV": {"zero-point": -0.11, "spin–orbit": 0.0}}]}, {"parts": [{"species": "TiH", "name": "titanium monohydride", "spins": {"TiH": "quartet", "TiH⁺": "triplet", "TiH⁻": "triplet"}, "in_ωB97M-V_eV": {"adiabatic ionisation energy": 6.5, "adiabatic electron affinity": 0.67}}, {"species": "Cl", "name": "chlorine atom", "spins": {"Cl": "doublet", "Cl⁺": "triplet", "Cl⁻": "singlet"}, "in_ωB97M-V_eV": {"adiabatic ionisation energy": 12.99, "adiabatic electron affinity": 3.59}}], "thresholds": [{"bond dissociation energy at 0 K": "TiHCl → TiH + Cl", "eV": {"ωB97M-V": 4.91, "PBE0-D3(BJ)": 4.79, "r²SCAN-D4": 4.85, "B2GP-PLYP-D3(BJ)": 4.92, "CCSD(T)": 5.01}, "agreement": "They agree on its sign, and span 0.22 eV (4% of ωB97M-V's).", "of_which_eV": {"zero-point": -0.05, "spin–orbit": -0.04}}, {"dissociative ionisation": "e⁻ + TiHCl → TiH⁺ + Cl + 2 e⁻", "eV": {"ωB97M-V": 11.4, "PBE0-D3(BJ)": 11.49, "r²SCAN-D4": 11.7, "B2GP-PLYP-D3(BJ)": 11.45, "CCSD(T)": 11.57}, "agreement": "They agree on its sign, and span 0.30 eV (3% of ωB97M-V's).", "of_which_eV": {"zero-point": -0.04, "spin–orbit": -0.04}, "dissociation_energy_of_TiHCl⁺_into_these_in_ωB97M-V_eV": 3.59}, {"dissociative ionisation": "e⁻ + TiHCl → TiH + Cl⁺ + 2 e⁻", "eV": {"ωB97M-V": 17.89, "PBE0-D3(BJ)": 17.76, "r²SCAN-D4": 17.88, "B2GP-PLYP-D3(BJ)": 17.81, "CCSD(T)": 17.91}, "agreement": "They agree on its sign, and span 0.15 eV (1% of ωB97M-V's).", "of_which_eV": {"zero-point": -0.05, "spin–orbit": -0.01}, "dissociation_energy_of_TiHCl⁺_into_these_in_ωB97M-V_eV": 10.08}, {"dissociative attachment": "e⁻ + TiHCl → TiH⁻ + Cl", "eV": {"ωB97M-V": 4.23, "PBE0-D3(BJ)": 4.23, "r²SCAN-D4": 4.3, "B2GP-PLYP-D3(BJ)": 4.29, "CCSD(T)": 4.18}, "agreement": "They agree on its sign, and span 0.12 eV (3% of ωB97M-V's).", "of_which_eV": {"zero-point": -0.06, "spin–orbit": -0.04}, "dissociation_energy_of_TiHCl⁻_into_these_in_ωB97M-V_eV": 5.15}, {"dissociative attachment": "e⁻ + TiHCl → TiH + Cl⁻", "eV": {"ωB97M-V": 1.32, "PBE0-D3(BJ)": 1.27, "r²SCAN-D4": 1.28, "B2GP-PLYP-D3(BJ)": 1.41, "CCSD(T)": 1.48}, "agreement": "They agree on its sign, and span 0.21 eV (16% of ωB97M-V's).", "of_which_eV": {"zero-point": -0.05, "spin–orbit": 0.0}, "dissociation_energy_of_TiHCl⁻_into_these_in_ωB97M-V_eV": 2.23}, {"ion pair": "e⁻ + TiHCl → TiH⁺ + Cl⁻ + e⁻", "eV": {"ωB97M-V": 7.82, "PBE0-D3(BJ)": 7.97, "r²SCAN-D4": 8.12, "B2GP-PLYP-D3(BJ)": 7.94, "CCSD(T)": 8.05}, "agreement": "They agree on its sign, and span 0.30 eV (4% of ωB97M-V's).", "of_which_eV": {"zero-point": -0.04, "spin–orbit": 0.0}}]}], "notes": ["In ωB97M-V the lowest dissociative ionisation here is e⁻ + TiHCl → TiCl⁺ + H + 2 e⁻, at 9.76 eV. It's the lowest in the other methods too.", "In ωB97M-V the lowest dissociative attachment here is e⁻ + TiHCl → TiH + Cl⁻, at 1.32 eV. It's the lowest in the other methods too."]}, "structures": [{"species": "TiHCl", "spin": "triplet", "⟨S²⟩_in_ωB97M-V": 2.01, "spins_relaxed": ["singlet", "triplet"], "electronic_energies_of_other_low_spins_over_this_one_eV": {"singlet": {"ωB97M-V": 0.36, "PBE0-D3(BJ)": 0.4, "r²SCAN-D4": 0.44, "B2GP-PLYP-D3(BJ)": 0.43, "note": "This is a mixture of spins (⟨S²⟩ is 1.00 in ωB97M-V), so the pure singlet's gap may differ much. It's probably about twice as large."}}, "starts_relaxed": {"by the learned potential": 18, "by DFT": 10}, "in_ωB97X-D3(BJ)": {"parts": [{"part": "Ti", "count": 1, "Hirshfeld_charge_e": 0.47, "Hirshfeld_spin": 1.98}, {"part": "H", "count": 1, "distances_Å": {"Ti–H": 1.768}, "Hirshfeld_charge_e": -0.21, "Hirshfeld_spin": 0.0}, {"part": "Cl", "count": 1, "distances_Å": {"Ti–Cl": 2.249}, "Hirshfeld_charge_e": -0.27, "Hirshfeld_spin": 0.02}], "angles_degrees": {"Cl–Ti–H": [135]}, "zero_point_energy_eV": 0.145, "harmonic_wavenumbers_cm⁻¹": "291 423 1619", "atoms_Å": "Ti 0.000 0.000 0.000; H -0.555 -1.679 -0.033; Cl 1.742 1.067 0.941"}}, {"species": "TiHCl⁺", "spin": "doublet", "⟨S²⟩_in_ωB97M-V": 0.76, "spins_relaxed": ["doublet", "quartet"], "starts_relaxed": {"by the learned potential": 40, "by DFT": 15}, "in_ωB97X-D3(BJ)": {"parts": [{"part": "Ti", "count": 1, "Hirshfeld_charge_e": 1.06, "Hirshfeld_spin": 1.04}, {"part": "H", "count": 1, "distances_Å": {"Ti–H": 1.654}, "Hirshfeld_charge_e": -0.08, "Hirshfeld_spin": -0.02}, {"part": "Cl", "count": 1, "distances_Å": {"Ti–Cl": 2.11}, "Hirshfeld_charge_e": 0.01, "Hirshfeld_spin": -0.02}], "angles_degrees": {"Cl–Ti–H": [110]}, "zero_point_energy_eV": 0.175, "harmonic_wavenumbers_cm⁻¹": "374 564 1879", "atoms_Å": "Ti 0.000 0.000 0.000; H -0.273 -1.631 0.060; Cl 1.772 0.461 1.049"}}, {"species": "TiHCl⁻", "spin": "quartet", "⟨S²⟩_in_ωB97M-V": 3.75, "spins_relaxed": ["doublet", "quartet"], "electronic_energies_of_other_low_spins_over_this_one_eV": {"doublet": {"ωB97M-V": -0.1, "PBE0-D3(BJ)": 0.26, "r²SCAN-D4": 0.27, "B2GP-PLYP-D3(BJ)": 0.03}}, "starts_relaxed": {"by the learned potential": 40, "by DFT": 16}, "in_ωB97X-D3(BJ)": {"parts": [{"part": "Ti", "count": 1, "Hirshfeld_charge_e": -0.26, "Hirshfeld_spin": 2.91}, {"part": "H", "count": 1, "distances_Å": {"Ti–H": 1.884}, "Hirshfeld_charge_e": -0.29, "Hirshfeld_spin": 0.03}, {"part": "Cl", "count": 1, "distances_Å": {"Ti–Cl": 2.398}, "Hirshfeld_charge_e": -0.45, "Hirshfeld_spin": 0.06}], "angles_degrees": {"Cl–Ti–H": [147]}, "zero_point_energy_eV": 0.109, "harmonic_wavenumbers_cm⁻¹": "173 314 1274", "atoms_Å": "Ti 0.000 0.000 0.000; H -0.815 -1.385 -0.983; Cl 1.889 1.460 0.230"}}], "notes_on_the_results": {"doubts": ["The methods disagree on the spin of TiHCl⁻: the doublet is lower in ωB97M-V, by up to 0.10 eV. The relaxed TiHCl⁻ is taken as the quartet in every method.", "In ωB97M-V, TiHCl⁻ at the neutral's structure is a mixture of spins (⟨S²⟩ is 0.93, against 0.75 for a pure doublet), and no energy is corrected for that."]}, "run_times": ["search over shapes, conformers and spins, with the learned potential OrbMol-v2 (3 atoms): 14 s on 4 vCPUs (AMD EPYC).", "ωB97X-D3(BJ) relaxations of a neutral species, with its vibrations, and its single points in four functionals and with spin–orbit coupling, and its ions at that structure, its Hartree–Fock orbitals and its dipole in small fields, in PySCF, 5 runs (1 to 3 atoms): 6 to 712 s each on 4 vCPUs (AMD EPYC).", "CCSD(T) in a quadruple-zeta basis, in PySCF, 15 runs (1 to 3 atoms): 4 to 230 s each on 4 vCPUs (AMD EPYC, Intel Xeon).", "search over the ions' shapes, conformers and spins, with the learned potential OrbMol-v2 (3 atoms): 30 s on 4 vCPUs (AMD EPYC).", "ωB97X-D3(BJ) relaxations of a cation, with its vibrations, and its single points in four functionals and with spin–orbit coupling, in PySCF, 5 runs (1 to 3 atoms): 4 to 266 s each on 4 vCPUs (AMD EPYC).", "ωB97X-D3(BJ) relaxations of an anion, with its vibrations, and its single points in four functionals and with spin–orbit coupling, in PySCF, 5 runs (1 to 3 atoms): 4 to 336 s each on 4 vCPUs (AMD EPYC)."]}